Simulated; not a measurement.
{"step": "Ni(dmap)2* → Ni(dmap)* + dmap*", "covered_by": "CH3*, 12 in the cell, or 7.3 a nm²", "abbreviations": {"dmap": "1-dimethylamino-2-propoxide, C5H12NO"}, "face": "NiAl(110)", "about": "Part of a network of reactions for the thermal atomic layer deposition of NiAl on itself. The slab was cut from the crystal at rev-vdW-DF2's lattice (a = 2.881 Å), and is 6.2 Å thick, with its lowest 50% of atoms held and Al and Ni outermost. In rev-vdW-DF2 it had the lowest surface energy of 8 endings of 5 low-index faces that aren't polar, each in its smallest cell, at chemical potentials midway between those of the film's equilibria with its two neighbouring solids. In rev-vdW-DF2's tests of this slab with Cl, CO and an adatom, a finer k-mesh than the energies' moved an energy of adsorption by up to 0.02 eV (1.2%), a wider cell (where the site was the same) by 0.01 eV (1.1%), and more held layers by 0.04 eV (2.9%), where the percentages are of those energies' mean size.", "method": "Plane-wave PAW DFT in our DFT code. rev-vdW-DF2 made the structures and vibrations, from starts that learned potentials proposed, and r²SCAN+rVV10, optB88-vdW and RPBE are single points on those structures. optB88-vdW is close kin to rev-vdW-DF2, so their agreement shows little. RPBE has no dispersion, so it binds large fragments too weakly, to the slab and to each other. A star marks what is adsorbed. Energies are electronic, with no zero-point energy unless they say so. PET-MAD ran with D3 dispersion. The slab is Al56Ni56, with its lowest 56 atoms held, in a cell of 1.64 nm² by 30 Å, with a dipole correction. Its k-mesh is 2×2 shifted for structures and 3×3 for energies, which are extrapolated from a Gaussian smearing of 0.2 eV. Each energy had a search for lower electronic states. rev-vdW-DF2's also tested for a magnet, and the other methods have spin only where it found one. In a bond or a structure the slab's atoms are marked (s) and the layer's (l), and z is from the slab's highest atom under the layer alone. Atoms count as bonded within 1.22 times the sum of their covalent radii plus 0.1 Å, and hollows of different stacking aren't told apart. Wavenumbers are with the slab held still, so by the reduced mass the stretch of a bond to one of its atoms is too low, by up to about half where that atom is much the lighter. The layer is held still too, so the stretch of a heavy atom's bond to one of its light atoms can be several times too low. The layer's copies are spectators, and whatever the equation names is added to them. Every structure has that same count, which stay whole on the slab but are arranged anew, and its energy is taken against the layer alone, as its own search arranged it, which needn't be the lowest way. What is added can squeeze the spectators into the rest of a small cell, which can cost more than on a wide face at this coverage. Only a metal atom that is added, bare or in a complex, may bond to spectators, and not if one of its ligands is their like. Any other bond to one counts as another species, and so as another step. Whether such a layer would form, or last at a process's temperature, isn't tested here. Each reactant and product is at its lowest found, in a cell of its own with the whole layer. But Ni(dmap)2* was sought by landing the free molecule, so a lower form may lie behind a barrier. A path may pass through such a form, and the values still count from the given one.", "the_layer_alone_in_rev-vdW-DF2": {"copies_by_their_bonds": {"C to 1 Al": 7, "C to 1 Al and 2 Ni": 5}}, "search": "The learned potential PET-MAD began 64 scans, tried tops in 176 further arrangements of the spectators, and refined the lowest. A further search put DFT's top on the clean face among the spectators. DFT tried only the lowest few paths, and a lower one may exist. Moves between sites, of the spectators too, are taken to be faster than the step.", "known_errors": ["Against 15 barriers of small molecules on Ru, Rh, Ir and NiAl, derived from measurements (three are those of functionals that match molecular beams, one of them RPBE), the mean absolute error was 0.41 eV (46% of the mean size) in rev-vdW-DF2, 0.50 (55%) in r²SCAN+rVV10, 0.35 (39%) in optB88-vdW and 0.16 (18%) in RPBE. On average rev-vdW-DF2 put the 7 from the gas 0.56 eV (77%) too low, the 5 splittings on the surface 0.29 eV (31%) too low and the 3 recombinations 0.28 eV (22%) too high. In rev-vdW-DF2, 29 differences between them of over 0.2 eV (0.87 on average) were 58% off, and 86% had the right sign. So rev-vdW-DF2 missed our pass mark (0.2 eV and 25%, with differences under 50% off and 85% right in sign). RPBE met it. Trends between faces are barely tested. No measured case had a halogen, a precursor or a large ligand, or was on Mo or a silicide.", "In all 26 whole reactions that were checked against tabulated enthalpies (of metal halides, carbonyls and RuO₄), all four methods put the way from the gaseous precursor to the film too far uphill, by a mean 1.6 to 1.9 eV a molecule (47% to 57% of the mean size). Their spread doesn't show this error, and how it's shared among the steps is unknown.", "That check is of clean faces. Among spectators only two values were checked, water's binding among O on Ru and CO's barrier to burning among O on Rh (with 0.44 of a layer, against the measured 0.5), and the mean absolute error was 0.18 eV (20% of the mean size) in rev-vdW-DF2, 0.33 (37%) in r²SCAN+rVV10, 0.18 (21%) in optB88-vdW and 0.27 (30%) in RPBE. These are too few for a pass.", "A lower arrangement may exist. A fragment that is no step's reactant has seldom had such a start.", "Of 161 random states and tops on covered faces, a search twice as long from another seed found one lower by over 0.1 eV for 29 (18%), by 1.12 eV at most, and only a higher one for 25. It found one for 1 of the 2 that had none.", "In 14 random cases with no spin in the narrower cells, VASP's r²SCAN+rVV10 gave the saddles' heights over their two ends within 0.008 eV of this program's on average (1.0% of their mean size), and 0.04 eV at worst."], "outcome": "On the lowest proposed path DFT couldn't converge this step's saddle, so the barrier is only an estimate, which may be too high or too low. The top is no stationary point: DFT relaxed it with its reacting coordinates held where PET-MAD's path was highest, and with springs on any other bond within the adsorbate that was about to part. ", "top_above_the_reactants_eV": {"clean": {"r²SCAN+rVV10": 1.1, "optB88-vdW": 0.79, "RPBE": 0.78}}, "top_above_the_free_molecule_eV": {"clean": {"r²SCAN+rVV10": -1.4, "optB88-vdW": -1.55, "RPBE": 0.49}}, "in_rev-vdW-DF2": {"apart": {"Ni(dmap)2*": "it lies clear of the slab"}, "at_the_top": {"bonds_to_the_slab_Å": {"O8–Al(s)": [1.84]}, "own_bonds_Å": {"C2–C6": 1.52, "C6–O8": 1.44, "C6–C9": 1.53, "C9–N12": 1.47, "N12–C13": 1.47, "N12–C17": 1.47, "C21–C25": 1.53, "Ni1–O27": 1.84, "C25–O27": 1.4, "C25–C28": 1.53, "Ni1–N31": 2.08, "C28–N31": 1.49, "N31–C32": 1.47, "N31–C36": 1.48}, "bader_charge_e": -0.55, "bader_charges_e": {"Ni1": 0.71, "C2": 0.02, "C6": 0.51, "O8": -1.29, "C9": 0.31, "N12": -0.94, "C13": 0.32, "C17": 0.31, "C21": 0.02, "C25": 0.58, "O27": -1.04, "C28": 0.28, "N31": -0.93, "C32": 0.31, "C36": 0.3}, "work_function_eV": {"the_layer_alone": 4.2, "with_it": 3.5}, "moment_of_the_cell_μB": 1.31, "to_the_nearest_spectators_Å": ["Ni1–C(l) 2.21", "H7–H(l) 1.73", "H3–H(l) 1.97", "H19–H(l) 2.05"]}}, "notes": ["Ni(dmap)2* is bound differently on the clean face (O to 1 Al (×2)), so the two faces' values are of unlike states.", "On the clean face, the reactants are still whole on both sides of the saddle, so it only changes how they're bound. ", "The two faces' tops are bound in unlike ways, so their difference includes a change of path.", "In RPBE the reactant lies above the free molecule at this structure, so barriers and rates from that state mean little there."], "run_times": ["a search for a fragment's layers with the learned potential PET-MAD (208 atoms): 7,229 s on 16 vCPUs (AMD EPYC).", "anneals by molecular dynamics, and relaxations with a learned potential, and not DFT (160 atoms): 161 s on one shared H100.", "relaxations with a learned potential, and not DFT (160 atoms): 2 s on one shared H100.", "rev-vdW-DF2 relaxation of a slab in our DFT code, 4 runs (160 atoms): 158 to 343 s each on 16 vCPUs (AMD EPYC, Intel Xeon).", "rev-vdW-DF2 single point on a slab in our DFT code, with a search for lower electronic states, 3 runs (160 atoms): 78 to 674 s each on 16 vCPUs (AMD EPYC).", "a search for a fragment's poses with the learned potential PET-MAD (151 atoms): 1,405 s on 16 vCPUs (AMD EPYC).", "a search for a step's saddles with the learned potential PET-MAD, 3 runs (151 to 199 atoms): 2,644 to 12,732 s each on 16 vCPUs (AMD EPYC).", "a search for a fragment's poses among spectators with the learned potential PET-MAD (199 atoms): 1,010 s on 16 vCPUs (Intel Xeon).", "rev-vdW-DF2 search for a saddle and its ends in our DFT code, with the learned potential PET-MAD choosing the steps (199 atoms): 25,323 s on 16 vCPUs (Intel Xeon).", "r²SCAN+rVV10 single point on a slab in our DFT code, with a search for lower electronic states (160 atoms): 412 s on 16 vCPUs (AMD EPYC).", "optB88-vdW single point on a slab in our DFT code, with a search for lower electronic states (160 atoms): 414 s on 16 vCPUs (Intel Xeon).", "RPBE single point on a slab in our DFT code, with a search for lower electronic states (160 atoms): 95 s on 16 vCPUs (AMD EPYC).", "rev-vdW-DF2 single point on a slab in our DFT code, with a search for lower electronic states (199 atoms): 577 s on 32 vCPUs (Intel Xeon).", "r²SCAN+rVV10 single point on a slab in our DFT code, with a search for lower electronic states (199 atoms): 367 s on 32 vCPUs (AMD EPYC).", "optB88-vdW single point on a slab in our DFT code, with a search for lower electronic states (199 atoms): 391 s on 32 vCPUs (AMD EPYC).", "RPBE single point on a slab in our DFT code, with a search for lower electronic states (199 atoms): 213 s on 32 vCPUs (AMD EPYC).", "rev-vdW-DF2 force constants of an adsorbate by finite differences in our DFT code, 7 runs (199 atoms): 1,791 to 5,201 s each on 16 vCPUs (AMD EPYC, Intel Xeon)."]}